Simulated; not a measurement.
{"what": "Modifying a surface, as before an etch: added F, on a monolayer of MoS₂", "coverage": "12 F atoms in the cell, which is 8.6 per nm², or 3/4 for each (1×1) cell of the unreconstructed face", "series": "The coverage changes, through 2, 4, 8, 12 and 16 in the cell.", "method": "Plane-wave PAW DFT in our DFT code, with a smooth cutoff centred on 570 eV, a Γ-centred 3×3 mesh, a dipole correction, and Gaussian smearing of 0.02 eV, extrapolated to zero. Slabs and gases were relaxed in r²SCAN+rVV10. RPBE, rev-vdW-DF2 and HSE06 are single points on the r²SCAN+rVV10 structures and lattice, and of those only rev-vdW-DF2 has dispersion. The cell keeps the untreated lattice, so a modified layer can be strained. Energies have no zero-point, thermal or spin–orbit terms, and none is a barrier. Each slab's energy had a search for lower electronic states, spin-polarised ones included (a lighter one in HSE06). Each gas is the lowest of a few shapes, in each functional's own lowest spin, which needn't be the measured ground state.", "starting_surface": "Mo₁₆S₃₂, over 139.5 Å². The sheet has the bulk crystal's lattice, and its lowest plane of atoms is held.", "search": "Basin hopping with short anneals, on the learned potentials PET-MAD-XS and PET-MAD-S (1.6), which have no spin, tried 15,797 structures, with the added atoms on the surface, in its bonds and beneath it. From the lowest, 400 more were tried on another learned potential. In at least one round the lowest there didn't count, as part of its layer had come off or stood too high. The lowest structures at a neighbouring coverage (after a further search) and with other added elements were also tried here, first on a learned potential. The structure shown was missed by this coverage's own search, and found by a further search from a neighbouring coverage's lowest. The surface's own atoms could move, but none was added or lost. A structure didn't count if a molecule had come off, if two like added atoms had bonded, if one lay among the held atoms, or if it stood over 6 Å above the starting top. DFT calculated 24 of them and relaxed 21, with PET-MAD-S choosing the optimiser's steps. DFT ranked them without spin, apart from the few that had a search for lower states, and then tried 5 of the others again with spin. The lowest in this cell needn't be the real surface's form, nor one that it can reach.", "known_errors": "This surface's values haven't been checked against measurements. On elemental metals, r²SCAN+rVV10 overbound 14 measured adatoms by a mean 12% of their bonds (0.41 eV), and RPBE erred by 5%. Against nine measured enthalpies of reactions among main-group gases, the bare electronic energies were off by a mean 2% (0.16 eV) in r²SCAN+rVV10, 8% in RPBE, 5% in rev-vdW-DF2 and 2% in HSE06. Against four of tungsten's fluorides, which also lack spin–orbit coupling, r²SCAN+rVV10 overbound by a mean 7% (0.9 eV). Removal energies haven't been checked against measurements, and aren't etch rates. They can jump by several eV between coverages, with how well the hole heals. Of about 1,600 whose remaining atoms another calculation also reached, a fifth were over 10% lower with the rest in its lowest known form. RPBE's removal energies can be far below the others'. In one test each on Si, TiN and HfO₂, relaxing the slabs in RPBE at its own volume raised them by 1, 5 and 19% (up to 0.65 eV), which closed under a fifth of that difference. A second search, twice as hard and from another seed, ended over 0.05 eV a cell above or below the first in 3 of 78 plain overlayers, and in 33 of 76 rebuilt layers. Those 33 differed by a median 3% of the mean reaction energy (0.04 eV), and four by over 10%. On the same structures and one k-point, VASP differed from our DFT code by a mean 0.7% in both 173 reaction energies (0.01 eV) and 100 removal energies (0.03 eV). Lower structures can still have been missed. A rebuilt layer's shift of levels depends on the structure that its search ended in, which all the methods share. In 76 such layers a second search moved it by a mean 22% (0.24 eV) in r²SCAN+rVV10, and by up to 2 eV, with a change of sign. It moved 78 plain overlayers' shifts by a mean 4%, and seven of those by 0.05 to 0.5 eV.", "doubts": ["Some of these results are doubtful; see the notes after them."], "lowest_structure_in_r²SCAN+rVV10": "Back bonds broken in the cell: 10. Added atoms that lie beneath a neighbour: 3. Atoms other than H, N, O, S and halogens that lie over 1.2 Å from the starting places that they best match: 1 Mo (up to 5.6 Å; 1 lifted by over 1.5 Å, and at most 5.1). New bonds among the surface's own atoms: 2 S–S. DFT also reached a lower structure, which doesn't count, as MoF₆ had come off it. The lowest that doesn't count lies 0.40 eV a cell below this one (2% of the first reaction's size).", "reaction_energies_eV (negative is downhill)": [{"reaction": "1/2 F₂(g) → F(surface)", "mean_from_the_starting_surface": {"r²SCAN+rVV10": -1.99, "RPBE": -1.69, "rev-vdW-DF2": -1.87, "HSE06": -1.75}, "methods_on_its_sign": "they agree", "mean_from_8_to_12_in_the_cell": {"r²SCAN+rVV10": -1.87, "RPBE": -1.52, "rev-vdW-DF2": -1.76, "HSE06": -1.78}}, {"reaction": "F(g) → F(surface)", "mean_from_the_starting_surface": {"r²SCAN+rVV10": -2.85, "RPBE": -2.67, "rev-vdW-DF2": -3.05, "HSE06": -2.53}, "methods_on_its_sign": "they agree"}, {"reaction": "HF(g) → F(surface) + 1/2 H₂(g)", "mean_from_the_starting_surface": {"r²SCAN+rVV10": 0.82, "RPBE": 1.01, "rev-vdW-DF2": 0.84, "HSE06": 1.15}, "methods_on_its_sign": "they agree"}], "taking_off_an_atom": {"about": "The energy to take one atom of the surface into the gas, alone or with ligands from within 5 Å. PET-MAD-S ranked up to 12 unlike atoms that have enough within that reach, mostly with only their own and the nearest others, and DFT relaxed what the easiest of those left behind. That had no further search, so each value is an upper bound on its reaction's energy in this cell. A lone atom was taken from a modified site. Bonds and moves are net changes, since a like atom can drop into the hole. Only these products were tried.", "from_this_surface": [{"leaves_as": "MoF₆(g)", "its_unpaired_electrons_in_r²SCAN+rVV10": 0, "energy_eV": {"r²SCAN+rVV10": -0.08, "RPBE": -1.16, "rev-vdW-DF2": -0.31, "HSE06": -0.67}, "methods_on_the_sign": "they agree", "bonds_cut": {"Mo–F": 1}, "its_ligands": "It had 6 of its 6 ligands already.", "atoms_tried": 1, "largest_move_of_the_rest_Å": 4.29, "doubts": ["Some of these results are doubtful; see the notes after them."], "notes_on_the_results": {"doubts": ["In r²SCAN+rVV10 the program warned of: unconfirmed state.", "In RPBE the program warned of: unconfirmed state.", "In rev-vdW-DF2 the program warned of: unconfirmed state."]}}, {"leaves_as": "SF₄(g)", "its_unpaired_electrons_in_r²SCAN+rVV10": 0, "energy_eV": {"r²SCAN+rVV10": 0.43, "RPBE": -0.45, "rev-vdW-DF2": 0.26, "HSE06": -0.02}, "methods_on_the_sign": "they disagree, though the two with dispersion agree", "bonds_cut": {"S–S": 1, "F–S": 1, "Mo–F": 2}, "net_bonds_gained_by_the_rest": {"Mo–S": 1}, "its_ligands": "It had 3 of its 4 ligands, but by the net change it left 1 of those behind, and took 2 from other atoms.", "atoms_tried": 3, "largest_move_of_the_rest_Å": 2.56, "doubts": ["Some of these results are doubtful; see the notes after them."], "notes_on_the_results": {"doubts": ["It has little or no gap in r²SCAN+rVV10, and the mesh was chosen for a slab with one.", "In r²SCAN+rVV10 the program warned of: unconfirmed state.", "In RPBE the program warned of: unconfirmed state.", "In rev-vdW-DF2 the program warned of: unconfirmed state."]}}], "from_the_starting_surface": [{"leaves_as": "S(g)", "its_unpaired_electrons_in_r²SCAN+rVV10": 2, "energy_eV": {"r²SCAN+rVV10": 6.11, "RPBE": 5.17, "rev-vdW-DF2": 6.06, "HSE06": 5.93}, "methods_on_the_sign": "they agree", "bonds_cut": {"Mo–S": 3}, "atoms_tried": 1, "largest_move_of_the_rest_Å": 0.07}], "gave_no_value": ["SF₂"]}, "the_modified_layer": {"about": "All in r²SCAN+rVV10, as means over each group. For the surface's own atoms, two numbers are the values before and after the modification. Bonds are judged by distance. A back bond joins two of the starting surface's atoms, other than H and terminal groups, and counts as broken once it's 25% longer or another atom has gone into it. ICOHP (more negative for a stronger covalent bond, and not a bond energy) and the bond order ICOBI come from our DFT code's own, still provisional projection, and compare only between bonds of the same elements. Bader's charges are left out where their basins are in doubt. Löwdin's depend on the projection, and show only trends.", "added_atoms": [{"atoms": "4 F, bonded to 1 Mo", "height_over_those_Å": 0.73, "Bader_charge_e": -0.55, "Löwdin_charge_e": -0.37, "F–Mo": {"length_Å": 1.854, "ICOHP_eV": -5.82, "ICOBI": 0.8}}, {"atoms": "3 F, bonded to 1 S", "height_over_those_Å": 1.12, "Bader_charge_e": -0.65, "Löwdin_charge_e": -0.34, "F–S": {"length_Å": 1.606, "range_Å": [1.56, 1.63], "ICOHP_eV": -7.48, "ICOBI": 0.67}}, {"atoms": "2 F, bonded to 2 Mo", "height_over_those_Å": 1.24, "Bader_charge_e": -0.69, "Löwdin_charge_e": -0.46, "F–Mo": {"length_Å": 2.11, "ICOHP_eV": -2.79, "ICOBI": 0.34}}, {"atoms": "2 F, bonded to 1 Mo, with at least one of those over 0.6 Å above it", "height_over_those_Å": -1.27, "Bader_charge_e": -0.57, "Löwdin_charge_e": -0.38, "F–Mo": {"length_Å": 1.854, "ICOHP_eV": -5.78, "ICOBI": 0.79}}, {"atoms": "1 F, bonded to 1 Mo and 1 S, with at least one of those over 0.6 Å above it", "height_over_those_Å": -0.6, "Bader_charge_e": -0.62, "Löwdin_charge_e": -0.48, "F–Mo": {"length_Å": 2.191, "ICOHP_eV": -2.22, "ICOBI": 0.29}, "F–S": {"length_Å": 1.966, "ICOHP_eV": -2.48, "ICOBI": 0.32}}], "lowest_and_highest_added_atom_over_the_starting_top_Å": [-0.36, 5.2], "mean_distance_to_the_nearest_like_added_atom_Å": {"F": 2.54}, "the_surface's_atoms": [{"atoms": "4 Mo, bonded to 1 F of the added atoms", "rise_Å": -0.04, "Bader_charge_e": [1.33, 1.49], "change_of_Löwdin_charge_e": 0.19, "size_of_the_Hirshfeld_moment_μB": [0, 0.24], "back_bonds_an_atom": {"before": 6.0, "kept": 5.0, "broken": 1.0}, "kept_back_bonds": {"to": "S", "length_Å": [2.403, 2.383], "ICOHP_eV": [-3.46, -3.67], "ICOBI": [0.652, 0.707]}}, {"atoms": "1 lifted Mo, bonded to 7 F of the added atoms", "rise_Å": 5.14, "Bader_charge_e": [1.33, 3.2], "change_of_Löwdin_charge_e": 1.75, "back_bonds_an_atom": {"before": 6.0, "kept": 0.0, "broken": 6.0}}, {"atoms": "1 S, bonded to 1 F of the added atoms", "rise_Å": -0.15, "Bader_charge_e": [-0.66, 0.09], "change_of_Löwdin_charge_e": 0.73, "back_bonds_an_atom": {"before": 3.0, "kept": 3.0}, "kept_back_bonds": {"to": "Mo", "length_Å": [2.403, 2.329], "ICOHP_eV": [-3.46, -3.78], "ICOBI": [0.652, 0.623]}}, {"atoms": "1 lifted S, bonded to 3 F of the added atoms", "rise_Å": 2.83, "Bader_charge_e": [-0.66, 1.84], "change_of_Löwdin_charge_e": 1.65, "back_bonds_an_atom": {"before": 3.0, "kept": 0.0, "broken": 3.0, "new": {"S": 1.0}}}], "broken_back_bonds_in_the_cell": 10, "the_cell's_net_and_summed_absolute_moments_μB": {"after": [2.0, 2.0]}}, "levels_eV": {"about": "The edges are the highest filled and lowest empty levels on the mesh, from the vacuum over the top face.", "edges": {"r²SCAN+rVV10": {"before": {"whole_slab": [-6.16, -4.4]}, "after": {"whole_slab": [-6.25, -5.93]}}, "HSE06": {"before": {"whole_slab": [-6.38, -4.23]}, "after": {"whole_slab": [-6.47, -5.77]}}}, "rise_of_the_vacuum_level_over_the_held_atoms'_potential": {"r²SCAN+rVV10": 0.58, "RPBE": 0.61, "rev-vdW-DF2": 0.61, "HSE06": 0.62}}, "other_structures": {"others_that_r²SCAN+rVV10_relaxed_to_within_0.01_to_0.2_eV_a_cell": 2, "some_with_other_sites_or_bonds (which needn't be the next lowest)": [{"r²SCAN+rVV10_energy_above_this_one_eV_a_cell": 0.22, "added_atoms": "5 F bonded to 1 S; 4 F bonded to 1 Mo; 2 F bonded to 2 Mo; 1 F bonded to 1 Mo and 1 S. Broken bonds of the surface's own: 8."}, {"r²SCAN+rVV10_energy_above_this_one_eV_a_cell": 1.35, "added_atoms": "3 F bonded to 1 Mo; 3 F bonded to 1 S; 3 F bonded to 2 Mo; 1 F bonded to 1 Mo and 1 S, with at least one of those over 0.6 Å above it; 1 F bonded to 1 Mo, with at least one of those over 0.6 Å above it; 1 F bonded to 1 S, with at least one of those over 0.6 Å above it. Broken bonds of the surface's own: 8."}, {"r²SCAN+rVV10_energy_above_this_one_eV_a_cell": 1.39, "added_atoms": "4 F bonded to 1 S; 3 F bonded to 1 Mo; 3 F bonded to 2 Mo; 1 F bonded to 1 Mo and 1 S; 1 F bonded to 1 Mo, with at least one of those over 0.6 Å above it. Broken bonds of the surface's own: 8."}]}, "structure": {"about": "Relaxed in r²SCAN+rVV10, in Cartesian Å, and without its 0 deepest atoms.", "cell": [[12.693, 0.0, 0.0], [-6.346, 10.992, 0.0], [0.0, 0.0, 23.0]], "added": ["F 1.90 7.03 10.32", "F 0.34 8.72 9.71", "F 2.90 9.01 9.48", "F 8.29 0.46 9.34", "F 10.05 1.44 8.31", "F 1.75 6.07 8.26", "F 1.32 9.81 7.73", "F 0.21 7.70 7.54", "F 2.89 7.96 7.35", "F -3.25 9.08 6.60", "F -0.13 9.06 4.77", "F 3.36 9.05 4.76"], "others": ["Mo 1.63 7.87 8.71", "S 8.99 0.25 7.95", "S 7.72 1.48 6.84", "S 7.92 6.41 5.14", "S 1.58 0.93 5.13", "S 0.00 3.67 5.13", "S 3.17 3.68 5.12", "S -1.56 6.43 5.12", "S 6.31 9.16 5.12", "S 4.74 6.43 5.11", "S 4.78 0.91 5.11", "S 6.35 3.66 5.11", "S 9.52 3.65 5.11", "S 11.05 0.86 5.08", "S 1.58 6.52 5.06", "S -3.14 9.17 4.97", "S 7.92 0.63 4.92", "Mo -4.78 10.09 3.58", "Mo -1.58 4.59 3.57", "Mo 0.00 1.83 3.57", "Mo 1.58 4.60 3.57", "Mo 4.76 4.59 3.57", "Mo 3.17 1.83 3.57", "Mo 7.93 4.58 3.57", "Mo 6.35 7.33 3.57", "Mo -3.17 7.30 3.56", "Mo -1.56 10.06 3.55", "Mo 6.32 1.83 3.54", "Mo 9.51 1.85 3.52", "Mo 3.22 7.36 3.52", "Mo -0.05 7.37 3.51", "Mo 4.75 10.01 3.51", "S 7.93 6.41 2.01", "S 7.93 0.92 2.01", "S 6.35 3.67 2.01", "S 4.76 6.41 2.01", "S 9.52 3.67 2.01", "S -1.59 6.41 2.01", "S 0.00 9.16 2.01", "S 3.17 9.16 2.01", "S 1.59 6.41 2.01", "S -3.17 9.16 2.01", "S 6.35 9.16 2.01", "S 3.17 3.67 2.01", "S 4.76 0.92 2.01", "S 11.10 0.92 2.01", "S 0.00 3.67 2.01", "S 1.59 0.92 2.00"]}, "notes_on_the_results": {"doubts": ["In RPBE the program warned of: unconfirmed state."]}, "run_times": ["r²SCAN+rVV10 relaxation of the starting surface in our DFT code, with other functionals' single points (48 atoms): 445 s on 16 vCPUs (AMD EPYC).", "r²SCAN+rVV10 relaxations of a gas in our DFT code, with other functionals' single points, 7 runs (1 to 7 atoms): 29 to 1,851 s each on 8 vCPUs (AMD EPYC).", "relaxations with the treatment undone, on the learned potential PET-MAD-S (1.6): 24 s on 16 vCPUs (Intel Xeon).", "r²SCAN+rVV10 relaxations of the surfaces that products leave behind, in our DFT code, with other functionals' single points, 3 runs (47 to 57 atoms): 593 to 17,177 s each on 16 vCPUs (AMD EPYC, AMD EPYC 9755).", "HSE06 single points in our DFT code, from r²SCAN+rVV10's states, 2 runs (47 to 55 atoms): 60 to 124 s each on one H100.", "basin hopping on the learned potentials PET-MAD-XS and PET-MAD-S (1.6), 4 runs (60 atoms): 1,128 to 3,257 s each on 16 vCPUs (AMD EPYC, Intel Xeon).", "random changes to structures, with no calculation, 2 runs: 4 to 6 s each on 4 vCPUs (AMD EPYC).", "relaxations with a learned potential, and not DFT, 4 runs (60 atoms): 2 to 40 s each on one shared H100.", "r²SCAN+rVV10 relaxations of a coverage's candidates in our DFT code, with other functionals' single points, 4 runs (60 atoms): 10,228 to 37,423 s each on 16 vCPUs (AMD EPYC, Intel Xeon 6975P-C, Intel Xeon Platinum 8259CL)."]}